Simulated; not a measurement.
{"formula": "CoBr2", "space_group": "P-3m1", "property": "each d shell's own U and V, and the gap and moments with them", "method": {"name": "linear response for U and V in r²SCAN, starting from the crystal as relaxed in r²SCAN+U+rVV10 (U = 2.3 eV on Co)", "program": "dft", "settings": {"element": "Co"}, "run_in": "r²SCAN+U+V", "as_run": ["The DFT code calculated U and V by linear response in r²SCAN, from small finite shifts of the levels, in the ground state's magnetic order and with no atom moved, and repeated that until they were self-consistent."], "by_quantity": ["band gap, spin moment of Co: r²SCAN with its own U and V"], "in_general": "U, the repulsion within a d shell, and V, that with the ligands' p shells, come from their occupations' response to shifted levels, self-consistently in r²SCAN, on the ground state's structure and magnetic order. A U belongs to its functional and orbitals, here the 2+ ions'. Gaps missed measured ones by 0.4 eV on average in chlorides, bromides and chalcogenides, and 1 in oxides. MnF₂'s is over 3 eV too narrow. The DFT code calculates the states, their responses and each U and V. Our own scripts take means, gaps and orbitals' shares from its outputs, and the middle of any V that it gives only as a range.", "caveats": ["U and V are calculated, but the orbitals on which they act were chosen here partly for giving gaps nearer to some measured ones, perhaps including this crystal's."]}, "notes": ["The DFT code calculated U and V by linear response in r²SCAN, from small finite shifts of the levels, in the ground state's magnetic order and with no atom moved, and repeated that until they were self-consistent."], "values": {"mean_U_by_linear_response_in_r²SCAN_in_eV": 4.84, "mean_V_to_the_ligands_by_linear_response_in_r²SCAN_in_eV": -0.11, "band_gap_by_r²SCAN+U+V_in_eV": 3.73, "band_gap_by_r²SCAN+U_with_its_own_U_and_no_V_in_eV": 3.75, "largest_moment_of_an_atom_by_r²SCAN+U+V_in_μB": 2.75}, "structure": {"cell": {"a": 3.745, "c": 6.101}, "sites": [["Co", "1a", 0, 0, 0], ["Br", "2d", "1/3", "2/3", 0.2356]], "relaxed_in": "r²SCAN+U+rVV10 (U = 2.3 eV on Co)", "starting_structure": "a calculated one from the Materials Project"}, "notes_on_the_results": {"notes": ["U: Co 4.84 eV. V: Co–Br −0.11 eV at 2.60 Å. Where the d atoms and their ligands form no network in three dimensions, as here, the response fixes U − V much better than either, and V can come out near zero or under it.", "Even in the doubled cell that was used, the shifted atom repeats every 7.5 Å, so U and V may not have fully converged.", "Raising the d levels of one Co atom drives electrons out of its shell at 0.0714 per eV with the potential held, and at 0.0513 once the other electrons have responded. U is roughly the difference of those two rates' reciprocals.", "Occupations of the natural d orbitals, out of 1: Co, 7.19 electrons, majority 1.00 × 5 and minority 0.99 × 2, 0.10 × 2, 0.02.", "Band gap: U and V give 3.73 eV, the same U alone gives 3.75 eV, and plain r²SCAN gives 1.52 eV.", "Moments within atomic spheres, with U and V, with the same U alone and with neither, in turn: Co 2.75, 2.74 and 2.59 μB.", "Within 0.3 eV of the k-mesh's band edges, the valence band is 93% Br p and 7% Co d, and the conduction band 94% Co d. Here d is counted on the 2+ ions' orbitals."]}, "run_times": {"this_calculation": ["r²SCAN+U+V self-consistent Hubbard parameters by finite-difference linear response in the cell and a supercell, with ground states and bands (48 atoms, 4 k-points, spin-polarised): 16 min on 16 vCPUs (Intel Xeon)."]}}